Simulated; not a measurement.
{"formula": "CrPt6Zn", "space_group": "P4/mmm", "property": "magnetic moments under pressure", "method": {"name": "r²SCAN, from cells of slightly less and more volume with the shape and atoms relaxed, at 0 K", "program": "dft", "known_error": "In our tests of r²SCAN on three strongly magnetic metals, the net moment's fall with pressure was within 12% of the measured one in two of them, but three times too small in YFe₂, and in 29 crystals whose d ln m/d ln V was 1 or more, another meta-GGA found no magnetic order in half, and typically differed by a factor of two in the rest."}, "notes": ["The values leave out spin–orbit coupling.", "The remaining notes are on the crystal's structure and ground state.", "r²SCAN can give a metal moments that are too large, or that the real one lacks, and can choose the wrong order."], "caution": "Some of these results are doubtful; see the notes after them.", "structure": {"cell": {"a": 3.898, "c": 7.779}, "sites": [["Cr", "1a", 0, 0, 0], ["Pt", "1c", 0.5, 0.5, 0], ["Pt", "1d", 0.5, 0.5, 0.5], ["Pt", "4i", 0, 0.5, 0.2486], ["Zn", "1b", 0, 0, 0.5]], "relaxed_in": "r²SCAN", "starting_structure": "a calculated one from the Open Quantum Materials Database"}, "values": {"log_moment_slope_with_log_volume": 1.04, "hydrostatic_bulk_modulus_GPa": 235}, "ground_state": {"method": "r²SCAN", "program": "dft", "energy_above_hull_meV_per_atom": 0, "magnetic_order": "antiferromagnetic"}, "notes_on_the_results": {"notes": ["With 2% less and more volume (steps of 0.02 in ln V), and the shape and atoms relaxed, in the same magnetic order, the pressure changes by +4.96 and −4.46 GPa, which is a bulk modulus of 235 GPa. Each 1% of volume changes a by 0.33% and c by 0.35%.", "The integral of the spin density's size, which is 0.48 μB per atom, changes by −2.13% when squeezed and by +2.04% when stretched, so d ln m/d ln V is 1.04.", "Its elastic constants didn't settle whether the structure is mechanically stable, and these results are for it with its symmetry kept."]}, "run_times": {"this_property": ["r²SCAN relaxation in a fixed cell, 7 runs (16 atoms, 392 k-points, spin-polarised): from 27 s to 46 s (both of those: 3 steps) on 16 vCPUs (AMD EPYC), summing to 4.2 min."]}}